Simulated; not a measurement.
{"formula": "Rb2NpI2Br4", "space_group": "I4/mmm", "property": "Bader charges", "method": {"name": "r²SCAN+U (U = 1 eV on Np), with Bader's analysis of the density", "program": "our DFT code", "known_error": "In our tests on over 100 crystals, our DFT code's and VASP's mean charges of an element differed by 0.01 e in the median, and by about 0.3 e at most, in perchlorates, where our DFT code's match a calculation with all the electrons."}, "notes": ["A Bader charge is not an oxidation state: in a salt it's usually smaller, and in an alloy it also counts how the atoms share the space.", "Our own script averages the atoms' charges, and gives any maximum of the density on a bond between two like atoms of a non-metal or metalloid to those atoms.", "The values leave out spin–orbit coupling.", "The remaining notes are on the crystal's structure and ground state.", "The ground state's moments on neptunium are the spins alone, without the orbital moments that spin–orbit coupling brings. The real moments on neptunium, and their order, may be quite different, or they may vanish.", "With spin–orbit coupling a gap in r²SCAN+U is usually too narrow, so it needn't be nearer the real one than the gap without.", "r²SCAN+U can choose the wrong magnetic order, or give one to a crystal that really has none."], "structure": {"cell": {"a": 7.884, "c": 11.739}, "sites": [["Rb", "4d", 0, 0.5, 0.25], ["Np", "2a", 0, 0, 0], ["I", "4e", 0, 0, 0.2571], ["Br", "8h", 0.2469, 0.2469, 0]], "relaxed_in": "r²SCAN+U (U = 1 eV on Np)", "starting_structure": "a calculated one from the Alexandria database"}, "values": {"mean_charges_e": {"Rb": 0.89, "Np": 2.08, "I": -0.62, "Br": -0.65}, "mean_basin_volumes_Å3": {"Rb": 33.0, "Np": 19.8, "I": 52.9, "Br": 42.9}}, "ground_state": {"method": "r²SCAN+U", "program": "our DFT code", "energy_above_hull_meV_per_atom": 31, "magnetic_order": "antiferromagnetic"}, "notes_on_the_results": {"notes": ["The remaining notes are on the crystal's structure and ground state.", "The spins lie 7.9 Å or more apart and hardly couple, so they would be paramagnetic at all but the lowest temperatures."]}, "run_times": {"this_property": ["Our DFT code, r²SCAN+U single point with Bader charges (18 atoms, 64 k-points, spin-polarised): 49 s on 16 vCPUs (Intel Xeon)."]}}